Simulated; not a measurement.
{"formula": "Be(H2PO2)2", "space_group": "P4_12_12", "property": "point defect", "of": {"defect": "H vacancy", "site": ["H", "8b", 0.0075, 0.1623, 0.1851]}, "method": {"name": "r²SCAN+rVV10 supercell at one k-point, searched from several starting structures in PBEsol, corrected for its size, and set against HSE06's band edges", "program": "VASP 6.6.1, with our DFT code for the band edges and the permittivity, and pydefect 0.10.1 for the correction", "known_error": "Seven anion vacancies' levels were 0.6 eV from measured ones on average; formation energies were 0.5 eV off for Schottky and Frenkel pairs, nearly all in halides, and a like calculation of neutral oxygen vacancies was 0.8 eV off."}, "notes": ["Charges from +1 to −1 were calculated, in a supercell of 176 atoms whose images lie 10.0 Å apart. There, at one mean-value k-point, away from Γ, VASP relaxed seven defect structures with PBEsol, and then, with r²SCAN+rVV10, the best at each charge that the defect held. A relaxation stops, often at its first step in the second functional, once it is predicted to gain under 4 meV more in the first or 8 meV in the second, and that gain is counted. One that runs out of steps may have up to 50 meV left. The size correction (after Kumagai and Oba) uses a static permittivity of 3.9 to 4.2 by axis.", "The remaining notes are on the crystal's structure and ground state.", "The gap in r²SCAN+rVV10 is typically 20 to 30% too narrow, by our tests."], "caution": "Some of these results are doubtful; see the notes after them.", "structure": {"cell": {"a": 4.998, "c": 19.024}, "sites": [["Be", "4a", 0.01, 0.01, 0], ["H", "8b", 0.0075, 0.1623, 0.1851], ["H", "8b", 0.018, 0.4378, 0.3543], ["P", "8b", 0.0036, 0.4411, 0.1752], ["O", "8b", 0.0565, 0.2197, 0.9362], ["O", "8b", 0.0617, 0.7113, 0.9715]], "relaxed_in": "r²SCAN+rVV10", "starting_structure": "a measured one from the Crystallography Open Database"}, "values": {"host_band_gap_eV": 7.52, "stable_charges": [1, -1], "transition_levels": [{"charges": "+1/-1", "above_valence_band_eV": 4.0, "below_conduction_band_eV": 3.52}], "formation_energy_with_fermi_level_at_valence_band_top_eV": {"+1": -2.11, "0": 2.17, "-1": 5.89}, "formation_energy_with_fermi_level_in_mid_gap_eV": 1.65, "growth_for_these_energies": {"chemical_potentials_from_elements_at_0_K_eV": {"H": -0.04}, "in_equilibrium_with": ["the phases into which the crystal would decompose, in its place", "solid PH₃ from our own calculations", "solid P₁₅H (structure by analogy)"]}, "capture_of_a_carrier": {"charge_before": 0, "captures": "electron", "zero_phonon_line_eV": 3.8, "relaxation_energy_eV": 1.77, "mean_phonon_energy_meV": 86, "huang_rhys_factor": null, "classical_barrier_to_nonradiative_capture_eV": 0.59, "emission_peak_if_radiative_eV": 2.04, "emission_width_at_300_K_eV": 0.95}}, "ground_state": {"method": "r²SCAN+rVV10", "program": "our DFT code", "energy_above_hull_meV_per_atom": 32, "magnetic_order": "none"}, "notes_on_the_results": {"notes": ["Aligned by the mean electrostatic potential, HSE06's valence-band top lies 0.71 eV below r²SCAN+rVV10's, and its conduction-band bottom 0.39 eV above r²SCAN+rVV10's, whose gap is 6.42 eV with the supercell's settings. Unless it is said below, a deep level stays put while those edges move, so its depth changes by that edge's shift.", "The level (+1/−1) takes more than one electron at once (negative U), and there the charge 0 lies 0.28 eV higher.", "At a charge of +1, one O atom nearby moves 1.3 Å towards the site, and then has 1 P at 1.48 Å and 1 Be at 1.70 Å, while 4 other O atoms move 0.8 to 1.3 Å towards the site. At a charge of −1, one O atom nearby moves 1.4 Å, and then has 1 P at 1.50 Å and 1 Be at 1.63 Å, while 3 other O atoms move 0.9 to 1.2 Å.", "By these energies the crystal can't form from H₂ and O₂ at 1000 K and 1 bar (−0.71 eV for H and −1.10 eV for O), so, of the growths that its competing phases allow, the one that needs the least of those gases is taken, whether or not it is the best. These energies put the crystal 32 meV per atom above its competing phases of other formulas, so it is taken as level with them, which narrows the chemical potentials' range or fixes them.", "At a charge of 0 the defect can capture an electron from the conduction-band bottom, which frees 3.80 eV. The atoms then move, by 9.6 amu^½ Å in mass-weighted distance, and give 1.77 eV to phonons, so the emission peaks at 2.04 eV. Of that relaxation, 0.21 eV is the correction for the cell's size, mostly for the ions' polarisation beyond it. The motion and its forces are only those within the cell. By the forces that set off that motion, the phonons' mean energy is 86 meV, and so the Huang–Rhys factor is 20. That makes the band 0.92 eV wide at half its height in the cold, and 0.95 eV at 300 K. The two states' parabolas cross 0.59 eV up, which is the classical barrier to capture without light. Any error in HSE06's gap passes into these energies. This capture is at the level (0/−1), 3.72 eV above the valence-band top and 3.80 eV below the conduction-band bottom. That isn't among the levels above, since the state at a charge of 0 misses being stable by 0.28 eV where it comes nearest. In that state, with one unpaired electron and 56% of the atoms' spin on one P, one O atom nearby moves 1.3 Å towards the site, and then has 1 P at 1.50 Å and 1 Be at 1.62 Å, while 3 other O atoms move 0.7 to 1.2 Å towards the site. Stiff modes rule the phonons' mean energy, and far softer ones the atoms' motion, so that Huang–Rhys factor can't be trusted. The electron is taken from its band's edge, though by this method it first traps itself in this crystal, by 1.47 eV, which would lower the zero-phonon line by as much. In our tests in GaN, this method's emission peaks were 0.15 to 0.9 eV too low.", "It didn't settle on every site, so a lower one may have been missed.", "With the Fermi level less than 2.11 eV above the valence-band top, or less than 1.63 eV below the conduction-band bottom, its energy is below zero, so it would form until it had pushed the Fermi level back.", "Only the nearest neighbours are listed, so longer bonds may be left out. HSE06 often makes so wide a gap too narrow, by a few tenths of an eV or, in the widest, by over 2 eV, so levels may lie further from one edge or both than is given, and one just inside the true gap may be missed. The edges' error also passes into the formation energies of charged states, and of those with a shallow or localised carrier.", "The remaining notes are on the crystal's structure and ground state.", "Its volume ends 6% smaller than in the measured structure from which it began. The calculation leaves out thermal and zero-point expansion."]}, "run_times": {"this_property": ["Our DFT code, r²SCAN single point (44 atoms, 32 k-points): 18 s on 4 vCPUs (AMD EPYC).", "Our DFT code, r²SCAN single point (44 atoms, 98 k-points): 16 s on 16 vCPUs (AMD EPYC).", "Our DFT code, r²SCAN single point with band energies (44 atoms, 32 k-points, bands at 26 k-points): 21 s on 16 vCPUs (AMD EPYC).", "Our DFT code, r²SCAN single point with band energies (44 atoms, 32 k-points, bands at 3 k-points): 21 s on 4 vCPUs (AMD EPYC).", "Our DFT code, HSE06 single point (44 atoms, 16 k-points): 65 s on 16 vCPUs (Intel Xeon).", "Our DFT code, r²SCAN single point with band energies (44 atoms, 36 k-points, bands at 4 k-points): 23 s on 4 vCPUs (Intel Xeon).", "Our DFT code, r²SCAN DFPT Γ-point phonons, permittivity and Born charges with their ground state (44 atoms, 32 k-points, further k-points of its own for the field's response): 2.6 min on 16 vCPUs (Intel Xeon).", "pydefect, finite-size charge corrections, 8 runs: 2 to 5 s each on 4 vCPUs, summing to 23 s.", "Its runs, timed or not, include those on the perfect crystal, and any on an element, but not those behind its hull of competing phases."]}}